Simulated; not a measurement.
{"film": "amorphous In–Ga–Zn oxide (In:Ga:Zn = 5:1:6)", "defect": "one H in an oxygen vacancy", "series": "Single H atoms in oxygen vacancies in amorphous In–Ga–Zn oxide (In:Ga:Zn = 5:1:6), from site to site", "method": "Plane-wave PAW DFT in our DFT code, at the one k-point (¼, ¼, ¼) and at the film's own fixed lattice. r²SCAN found the structures, with the middle of a smooth cutoff at 330 eV in the searches and then at 540 eV. HSE06, DD-PBE0 and HISS are single points at those structures, at 510 eV. DD-PBE0 has 1/ε∞ = 0.256 of exact exchange, by the film's calculated ε∞, and HISS is a double range-separated hybrid. An even number of electrons was relaxed without spin, and then tested for a lower magnetic state in r²SCAN, but in the hybrids only at saddles with a narrow gap. \"HSE06, relaxed\" is no single point, but has each structure converged again in HSE06. At each charge DFT relaxed starting structures about the site, and for a full shell that stayed there a learned potential proposed more. The lowest form at the site was taken, which needn't be the lowest in the cell. Where hops were searched, it then settled, step by step, into any lower minimum that it reaches with its electrons kept, either over less than 0.2 eV or, if that minimum is no hop away, by a way no higher than its lowest hop. Values are for the settled form unless they say otherwise. Only forms with the H on metal were searched, and a hydroxyl beside trapped electrons may lie lower. Further electrons count as the defect's if a metal within 4.2 Å of the H has a good share of them, so their trap may be a new bond beside it. Some starts at −1 moved metals or an O by 1 to 3 Å to make room for one, and how fast such a form arises is unknown. The learned potential followed up only the first round of those starts, and only where that gave a new or lower form. A formation energy has the Fermi level at the conduction edge, counts O from ½O₂ and H from ½H₂ at rest, and has Kumagai and Oba's correction for a charge's images. A level (q/q′) is the Fermi level at which those charges tie. Levels are counted from the same method's conduction edge in the perfect cell, with its atoms at rest, so a negative one is in the gap and a positive one in the band. That edge is at Γ, from a 2×2×2 mesh. Electrons that spread over more than a quarter of the atoms are the band's, and give no value. Atoms' shares and charges, lengths and harmonic wavenumbers are r²SCAN's. A free energy adds the ideal gas and three modes for each atom that comes or goes, and no other change in the film's vibrations or edges. To see whether the glass itself had relaxed, each full shell's form was undone, with any missing O put back in the best of up to 25 holes. A form one hop away wasn't, and may include such a gain. It's the end of one of the lowest few hops, and others may end lower. In, Ga and Zn count as bonded to O within 2.65, 2.35 and 2.5 Å, and to H within 2.45, 2.2 and 2.25. A bond to O is broken or made if it passes that by 0.15 Å on both sides. Coordinates are in Å from the O, the vacant site, the H or the middle of two H.", "film's_making": "The film is modelled by 7 cubic, periodic and stoichiometric cells of 162 atoms, with no surface and no hydrogen of their own. A learned potential cooled each from a melt, at 10 K/ps from 1,900 to 700 K, at no pressure. 1 more of this film's cells was dropped for beginning to crystallise. r²SCAN relaxed the cells to zero pressure, though a cube keeps a shear stress of about 1 GPa, and aged them: it put a vacancy (neutral, and +2) or a proton at each O, or a hydride beside each metal atom, relaxed, undid that and relaxed again, and kept any form that was over 0.04 eV lower with no O–O or metal–metal bond. A wider search can still find lower ones. A sputtered or ALD film isn't made so, and its structure may differ.", "known_errors": "At 34 sites r²SCAN's search was repeated with twice the effort and another seed. Of their 60 forms, 49 kept their energy within 0.05 eV. Seven came out lower, by up to 0.4 eV (about 30% of r²SCAN's gap), and four higher, by up to 0.75. Forms in five compositions were relaxed again in cells eight times as large, in r²SCAN at the lower cutoff and with no new search. Some bare vacancies then gave their electrons to the band, and fell by 0.4 to 1.5 eV (30% of r²SCAN's gap or more), so the small cell can hold forms that a film wouldn't. They were all three neutral ones whose filled level lay within 0.3 eV of the conduction edge, three of 13 from there to 0.7, and seven of nine at +1 within 0.6, but none of 13 deeper forms. With electrons kept at the defect, 39 levels moved by 0.05 eV (root mean square; 4% of that gap), and 81 formation energies by 0.06, but 20 others, in which more than five atoms move over 0.5 Å, by 0.18 (15%). At the same structures, 16 r²SCAN levels differed in VASP by 0.04 eV, and 40 formation energies by 0.07 (root mean squares; 3 and 5% of the gap). From each method's conduction edge, 29 levels lay on average 0.57 eV higher in r²SCAN than in the RPA with G₀W₀'s edge, and 0.40 higher in HSE06 (19 and 14% of G₀W₀'s gap). DD-PBE0's and HISS's differed from the RPA's by 2 and 5% of it (root mean squares), though their gaps are 17% wider. Those tests were made before starts that rearrange the film were added at −1. With about twice the starts, that form's energy then stayed within 0.05 eV at 11 of 16 sites, fell at two, by up to 0.7 eV (about half of r²SCAN's gap), and rose at three, by up to 0.5. In cells eight times as large, 20 forms with two electrons trapped beside one H were relaxed again too. Five of the nine whose filled level lay over r²SCAN's conduction edge or within 0.3 eV of it gave them to the band, but none of 11 deeper ones. With their electrons kept, their levels moved by 0.05 eV (root mean square; 3% of r²SCAN's gap). ", "lab_check": "We found no measured thermodynamic level or formation energy of this defect in an amorphous film, so those and their trends with composition are unchecked. In crystalline ZnO, r²SCAN makes H on an O site a shallow donor, as is observed. Five of hydrogen's harmonic wavenumbers in crystalline ZnO and In₂O₃ were 5.3% from measured ones in r²SCAN (root mean square, with the stretches' anharmonicity taken out), which just misses our bar of 5%. This defect's two were 8% low and 5% high. HSE06's gap of amorphous InGaZnO₄ is 21% under measured ones, and DD-PBE0's and HISS's are 8 to 9% over.", "cell": {"atoms": "In30 Ga6 Zn36 O90", "side_Å": 12.66, "film's_density_g/cm³": 6.14}, "site": "cell 1, site 138 (InGaZn), an O that was chosen at random, apart from its cell's others", "that_O_in_the_perfect_film": {"its_metals_(and_how_many_O_each_has)": "Ga at 1.81 Å (4 O), Zn at 1.95 Å (4 O), In at 2.19 Å (5 O)", "Bader_charge_e": -1.31, "electron's_potential_energy_over_the_mean_at_O_eV": 0.17, "atoms_within_3.5_Å_xyz": "O 0.00 0.00 0.00; Ga 0.22 0.76 -1.63; Zn -1.74 -0.86 0.10; In 1.71 0.38 1.31; O 2.04 1.03 -1.87; O -1.18 0.14 -2.74; O 0.45 0.46 2.93; O -0.18 2.62 -1.57; O 2.88 -1.07 0.38; O -1.61 -2.50 -1.03; O 1.59 2.47 1.26; Zn -0.97 -0.79 2.96; O -2.28 -1.58 1.86; O -3.30 0.13 -0.56"}, "cell's_gap_eV": {"r²SCAN": 1.02, "HSE06": 2.11, "DD-PBE0": 2.85, "HISS": 3.02, "HSE06, relaxed": 2.17}, "calculated_static_permittivity_in_the_correction": 13.6, "charges": [{"charge": "+1", "starting_structures": "24", "hydrogen_is": "H on metal", "hydrogen": [{"nearest_O_Å": 2.75, "its_metals": "Ga at 1.64 Å (3 O), Zn at 1.86 Å (3 O)", "Bader_charge_e": -0.44}], "from_the_chosen_site_Å": 0.34, "film's_change": {"furthest_move": "O by 0.53 Å", "move_over_0.5_Å": "1 O"}, "atoms_within_3.5_Å_xyz": "H 0.00 0.00 0.00; Ga 0.40 0.67 -1.44; Zn -1.55 -0.99 0.27; O -0.97 0.07 -2.57; In 2.23 0.30 1.67; O 0.05 2.53 -1.35; O -1.21 -2.48 -0.89; O 0.54 0.46 2.81; O 2.22 0.90 -1.66; O 2.63 -1.27 0.44; O -3.01 0.09 -0.37; O -1.94 -1.70 2.03; O 1.97 2.34 1.41; Zn -0.64 -0.95 3.20", "H's_wavenumbers_cm⁻¹": [1586, 922, 601], "formation_energy_eV": {"r²SCAN": 2.74, "HSE06": 2.74, "DD-PBE0": 3.07, "HISS": 3.33, "HSE06, relaxed": 2.79}, "of_which_the_images'_correction_in_r²SCAN_eV": 0.06, "to_add_for_a_free_energy_eV": {"for its O, against 0.2 bar of O₂": {"100 °C": -0.38}, "for its H, against 0.05 bar of H₂": {"100 °C": 0.31, "250 °C": 0.43}, "note": "Those two gases can't be in equilibrium together. In H₂, water sets a far lower potential for O, which wasn't calculated."}}, {"charge": "0", "starting_structures": "6, of which 5 gave electrons to the conduction band", "hydrogen_is": "H on metal", "hydrogen": [{"nearest_O_Å": 2.741, "its_metals": "Ga at 1.62 Å (3 O), In at 2.13 Å (3 O)", "Bader_charge_e": -0.43}], "trapped_electrons": {"of_the_highest_filled_level": "In with 3 O has 29% (and gains 0.64 e), Zn with 3 O has 9% (and gains 0.11 e)", "closest_of_those_metals": "In–Zn at 2.97 Å, against 4.98 in the perfect film"}, "from_the_chosen_site_Å": 0.34, "film's_change": {"furthest_move": "In by 2.46 Å", "move_over_0.5_Å": "2 In, 4 O and 1 Zn", "bonds_broken": "3 In–O and 1 Zn–O", "bonds_made": "3 In–O"}, "trapped_electrons'_Kohn–Sham_level_eV": {"r²SCAN": -0.02, "HSE06": -0.59, "DD-PBE0": -1.29, "HISS": -1.2, "HSE06, relaxed": -0.55}, "formation_energy_eV": {"r²SCAN": 6.61, "HSE06": 6.46, "DD-PBE0": 6.48, "HISS": 6.79, "HSE06, relaxed": 6.48}}, {"charge": "−1", "starting_structures": "66, of which 41 gave electrons to the conduction band, 3 trapped their charge elsewhere in the film and 3 went to another place or bonding", "hydrogen_is": "H on metal", "hydrogen": [{"nearest_O_Å": 2.614, "its_metals": "Zn at 1.64 Å (3 O), In at 2.24 Å (5 O)", "Bader_charge_e": -0.47}], "trapped_electrons": {"of_the_highest_filled_level": "Ga with 3 O has 21% (and gains 0.79 e), Zn with 3 O has 13% (and gains 0.33 e)", "closest_of_those_metals": "Ga–Zn at 2.54 Å, against 3.08 in the perfect film"}, "from_the_chosen_site_Å": 2.7, "film's_change": {"furthest_move": "O by 0.68 Å", "move_over_0.5_Å": "1 O", "bonds_made": "1 In–O"}, "atoms_within_3.5_Å_xyz": "H 0.00 0.00 0.00; Zn -0.44 1.14 -1.09; In -1.07 0.92 1.73; O -2.22 1.39 -0.05; O 0.80 1.94 1.70; Zn 0.00 -2.70 -0.90; O -1.74 -1.86 -1.46; O -2.13 -0.90 1.89; O 1.46 0.48 -2.61; In -2.97 -0.57 -0.19; O 0.62 2.83 -1.16; O 3.10 0.49 0.34; O 2.02 -1.54 1.90; Ga 1.67 -1.41 -2.32; In 1.93 0.44 2.61; O -1.14 0.88 -3.01", "H's_wavenumbers_cm⁻¹": [1438, 784, 658], "trapped_electrons'_Kohn–Sham_level_eV": {"r²SCAN": -0.12, "HSE06": -0.72, "DD-PBE0": -1.42, "HISS": -1.27, "HSE06, relaxed": -0.79}, "formation_energy_eV": {"r²SCAN": 5.48, "HSE06": 5.28, "DD-PBE0": 4.97, "HISS": 5.46, "HSE06, relaxed": 5.17}, "of_which_the_images'_correction_in_r²SCAN_eV": 0.11, "to_add_for_a_free_energy_eV": {"for its O, against 0.2 bar of O₂": {"100 °C": -0.38}, "for its H, against 0.05 bar of H₂": {"100 °C": 0.29}, "note": "Those two gases can't be in equilibrium together. In H₂, water sets a far lower potential for O, which wasn't calculated."}}], "level_(+1/−1)_from_the_conduction_edge_eV": {"r²SCAN": 1.37, "HSE06": 1.27, "DD-PBE0": 0.95, "HISS": 1.06, "HSE06, relaxed": 1.19}, "stable_charge_at_the_conduction_edge,_before_any_hop": {"r²SCAN": "+1", "HSE06": "+1", "DD-PBE0": "+1", "HISS": "+1", "HSE06, relaxed": "+1"}, "those_methods_agree_on_it": true, "formation_energy_of_this_site's_vacancy_with_no_H,_before_any_settling_elsewhere,_by_charge_eV": {"+2": {"r²SCAN": 2.64, "HSE06": 2.76, "DD-PBE0": 3.43, "HISS": 3.87, "HSE06, relaxed": 2.86}, "0": {"r²SCAN": 3.78, "HSE06": 3.57, "DD-PBE0": 3.6, "HISS": 3.99, "HSE06, relaxed": 3.59}}, "energy_of_filling_it_from_H₂,_for_each_H,_with_electrons_at_the_conduction_edge_eV": {"from charge 0 to +1": {"r²SCAN": -1.03, "HSE06": -0.84, "DD-PBE0": -0.53, "HISS": -0.66, "HSE06, relaxed": -0.8}, "from charge +2 to +1": {"r²SCAN": 0.1, "HSE06": -0.02, "DD-PBE0": -0.36, "HISS": -0.54, "HSE06, relaxed": -0.07}}, "repeats": [{"method": "Exact exchange with RPA correlation in our DFT code, on r²SCAN's orbitals, with a screening cutoff of 200 eV and at the same k-point and structures. The program warns of so coarse a mesh, but in one InGaZnO₄ cell a 2×2×2 one moved a level and two barriers by under 0.01 eV (about 1% of a barrier). The gap and the edge are G₀W₀'s, on r²SCAN, with a 2×2×2 mesh and a screening cutoff of 100 eV, and the images' correction is r²SCAN's.", "cell's_gap_eV": 2.41, "level_(+1/−1)_from_the_conduction_edge_eV": 0.95}], "notes": ["At charge 0, in r²SCAN, HSE06 and relaxed HSE06, the highest filled level lies over the conduction edge or within 0.6 eV of it, so in a larger cell the band may take its electrons.", "At charge 0, the form given is a separate and much higher structure, and not the lowest charge's form with one electron fewer, so no level is taken from it.", "At charge −1, in r²SCAN, the highest filled level lies over the conduction edge or within 0.3 eV of it, so in a larger cell the band may take its electrons.", "At charge −1, a start whose charge was trapped further off, and so doesn't count as this defect's, lay 1.2 eV lower in the search.", "At charge −1, a start in which the vacancy or its H went to another place or bonding lay 0.1 eV lower in the search."], "note_on_the_runs": "A run of rough relaxations has up to four, with the time of all and the steps of the longest.", "run_times": ["rough r²SCAN relaxations of a search, in our DFT code, 12 runs (162 atoms): 39 to 327 s each on 8 vCPUs (AMD EPYC).", "relaxations with a learned potential, and not DFT, 2 runs (162 atoms): 7 s each on one shared H100.", "rough r²SCAN relaxations of a search, in our DFT code, 29 runs (162 atoms): 132 to 2,633 s each on 4 vCPUs (AMD EPYC, Intel Xeon).", "r²SCAN relaxation and single point, in our DFT code, 3 runs (162 atoms): 220 to 1,490 s each on 8 vCPUs (AMD EPYC, Intel Xeon).", "single points in HSE06, DD-PBE0, HISS, with the search for lower states, in our DFT code, 2 runs (162 atoms): 40 to 65 s each on one H200.", "HSE06 relaxation and single point, in our DFT code, 2 runs (162 atoms): 21 to 28 s each on one H200.", "r²SCAN force constants by finite differences, in our DFT code, 3 runs (162 atoms): 179 to 257 s each on 8 vCPUs (AMD EPYC).", "single points in HSE06, DD-PBE0, HISS, with the search for lower states, in our DFT code, 2 runs (162 atoms): 42 to 150 s each on one H100.", "HSE06 relaxation and single point, in our DFT code, 2 runs (162 atoms): 25 to 60 s each on one H100.", "the molecule O₂ in each method, in our DFT code (2 atoms): 66 s on one H200.", "the molecule H₂ in each method, in our DFT code (2 atoms): 73 s on one H200.", "single point with r²SCAN, then GW, in our DFT code (162 atoms): 43 s on one H100.", "single point with r²SCAN, then the RPA, in our DFT code (162 atoms): 79 s on one H200.", "single point with r²SCAN, then the RPA, in our DFT code (162 atoms): 86 s on one H100.", "r²SCAN relaxation and single point, in our DFT code (162 atoms): 11 s on one H100.", "single points in r²SCAN, HSE06, DD-PBE0, HISS, with the search for lower states, in our DFT code (162 atoms): 117 s on one H200.", "single points in HSE06, with the search for lower states, in our DFT code (162 atoms): 35 s on one H200."]}